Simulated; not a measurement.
{"fragment": "H", "formula": "H", "covered_by": "Si*, 15 in the cell, or 12.1 a nm²", "face": "tetragonal MoSi₂(112)", "about": "Part of a network of reactions for the thermal atomic layer deposition of MoSi2 on itself. The slab was cut from the crystal at rev-vdW-DF2's lattice (a = 3.215, c = 7.867 Å), and is 8.3 Å thick, with its lowest 57% of atoms held and Si outermost. In rev-vdW-DF2 it had the lowest surface energy of 19 endings of 9 low-index faces that aren't polar, each in its smallest cell, at chemical potentials midway between those of the film's equilibria with its two neighbouring solids. In rev-vdW-DF2's tests of this slab with Cl, CO and an adatom, a finer k-mesh than the energies' moved an energy of adsorption by up to 0.02 eV (1.8%), a wider cell (where the site was the same) by 0.03 eV (2.3%), and more held layers by 0.09 eV (7.4%), where the percentages are of those energies' mean size. Its outer atoms shift off their symmetric places, in patterns that lie within 0.02 eV a cell of one another. The film is taken to be this form of the crystal, though it may grow in another, or be amorphous.", "method": "Plane-wave PAW DFT in our DFT code. rev-vdW-DF2 made the structures and vibrations, from starts that learned potentials proposed, and r²SCAN+rVV10, optB88-vdW and RPBE are single points on those structures. optB88-vdW is close kin to rev-vdW-DF2, so their agreement shows little. RPBE has no dispersion, so it binds large fragments too weakly, to the slab and to each other. A star marks what is adsorbed. Energies are electronic, with no zero-point energy unless they say so. PET-MAD ran with D3 dispersion. The slab is Mo24Si60, with its lowest 48 atoms held, in a cell of 1.24 nm² by 25 Å, with a dipole correction. Its k-mesh is 2×2 shifted for structures and 3×3 for energies, which are extrapolated from a Gaussian smearing of 0.2 eV. Each energy had a search for lower electronic states. rev-vdW-DF2's also tested for a magnet, and the other methods have spin only where it found one. In a bond or a structure the slab's atoms are marked (s) and the layer's (l), and z is from the slab's highest atom under the layer alone. Atoms count as bonded within 1.22 times the sum of their covalent radii plus 0.1 Å, and hollows of different stacking aren't told apart. Wavenumbers are with the slab held still, so by the reduced mass the stretch of a bond to one of its atoms is too low, by up to about half where that atom is much the lighter. The layer is held still too, so the stretch of a heavy atom's bond to one of its light atoms can be several times too low. The layer serves as the surface. Its atoms stay near their places in the lowest arrangement found in which all touch the slab, and none of the slab's moves by over about 1.8 Å. Each energy is taken against that layer alone. Whatever the equation names is added to the whole layer. Whether such a layer would form, or last at a process's temperature, isn't tested here.", "the_layer_alone_in_rev-vdW-DF2": {"copies_by_their_bonds": {"Si to 1 Si": 5, "Si to 1 Mo and 2 Si": 5, "Si to 3 Si": 1, "Si to 1 Mo and 1 Si": 1, "Si to 1 Mo and 4 Si": 1, "Si to 2 Si": 1, "Si to 1 Mo and 3 Si": 1}, "contacts_of_bonding_length_between_copies": {"Si–Si": 18}, "it_rebuilds_the_face": "It moves atoms of the slab by up to about 1.3 Å."}, "known_errors": ["Against 9 binding energies of H, O and small molecules on Ru, Rh and Ir, derived from measurements, the mean absolute error was 0.33 eV (29% of the mean size) in rev-vdW-DF2, 0.49 (43%) in r²SCAN+rVV10, 0.33 (29%) in optB88-vdW and 0.29 (25%) in RPBE. In rev-vdW-DF2, all of them were too strong. RPBE's error is mostly that of NH₃ and two alkanes, which it binds too weakly or not at all. In rev-vdW-DF2, 7 differences between them of over 0.2 eV (0.61 on average) were 25% off, and 100% had the right sign. So rev-vdW-DF2 missed our pass mark (0.2 eV and 25%, with differences under 50% off and 85% right in sign). Trends between faces are barely tested. No measured case had a halogen, a precursor or a large ligand, or was on Mo or a compound.", "That check is of clean faces. Among spectators only two values were checked, water's binding among O on Ru and CO's barrier to burning among O on Rh (with 0.44 of a layer, against the measured 0.5), and the mean absolute error was 0.18 eV (20% of the mean size) in rev-vdW-DF2, 0.33 (37%) in r²SCAN+rVV10, 0.18 (21%) in optB88-vdW and 0.27 (30%) in RPBE. These are too few for a pass.", "A lower arrangement may exist. A fragment that is no step's reactant has seldom had such a start.", "Of 161 random states and tops on covered faces, a search twice as long from another seed found one lower by over 0.1 eV for 29 (18%), by 1.12 eV at most, and only a higher one for 25. It found one for 1 of the 2 that had none.", "In 14 random cases with no spin in the narrower cells, VASP's r²SCAN+rVV10 gave the saddles' heights over their two ends within 0.008 eV of this program's on average (1.0% of their mean size), and 0.04 eV at worst."], "search": "The learned potential PET-MAD relaxed 32 starts. Another learned potential relaxed the lowest again, with more starts. DFT relaxed 3 of the proposed structures.", "reaction": "0.5 H2(g) → H*", "its_energy_eV": {"covered": {"rev-vdW-DF2": -0.58, "r²SCAN+rVV10": -0.82, "optB88-vdW": -0.61, "RPBE": -0.49, "range": "0.33 eV, 53% of their mean size (0.24 eV without RPBE)", "signs": "agree"}, "clean": {"rev-vdW-DF2": -0.52, "r²SCAN+rVV10": -0.62, "optB88-vdW": -0.54, "RPBE": -0.47}}, "rise_from_the_clean_face_eV": {"rev-vdW-DF2": -0.06, "r²SCAN+rVV10": -0.2, "optB88-vdW": -0.07, "RPBE": -0.02, "range": "0.18 eV, of values near zero (0.14 eV without RPBE)", "signs": "too near zero to tell"}, "in_rev-vdW-DF2": {"bonded": "H to 1 Si", "bonded_on_the_clean_face": "H to 1 Si", "bonds_to_the_slab_Å": {"H1–Si(l)": [1.5]}, "bader_charge_e": -0.63, "work_function_eV": {"the_layer_alone": 4.82, "with_it": 4.6}, "wavenumbers_cm-1": "529 581 2037", "structure_Å": "H1 0.00 0.00 2.67; Si(l) 0.47 -0.69 1.42"}, "doubts": ["Some of these results are doubtful; see the notes after them."], "notes_on_the_results": {"doubts": ["H* moves distant atoms of the slab or the layer by up to 0.83 Å, so its energy may include a change of the face itself."]}, "run_times": ["a search for a fragment's layers with the learned potential PET-MAD (113 atoms): 2,237 s on 16 vCPUs (AMD EPYC).", "anneals by molecular dynamics, and relaxations with a learned potential, and not DFT (99 atoms): 105 s on one shared H100.", "relaxations with a learned potential, and not DFT, 2 runs (99 to 100 atoms): 1 to 6 s each on one shared H100.", "rev-vdW-DF2 relaxation of a slab in our DFT code, 8 runs (99 to 100 atoms): 59 to 195 s each on 16 vCPUs (AMD EPYC).", "rev-vdW-DF2 single point on a slab in our DFT code, with a search for lower electronic states, 5 runs (99 to 100 atoms): 20 to 870 s each on 16 vCPUs (AMD EPYC, Intel Xeon).", "a search for a fragment's poses with the learned potential PET-MAD (100 atoms): 112 s on 16 vCPUs (Intel Xeon).", "r²SCAN+rVV10 single point on a slab in our DFT code, with a search for lower electronic states, 3 runs (99 to 100 atoms): 96 to 268 s each on 16 vCPUs (AMD EPYC, Intel Xeon).", "optB88-vdW single point on a slab in our DFT code, with a search for lower electronic states, 3 runs (99 to 100 atoms): 35 to 66 s each on 16 vCPUs (AMD EPYC).", "RPBE single point on a slab in our DFT code, with a search for lower electronic states, 3 runs (99 to 100 atoms): 27 to 46 s each on 16 vCPUs (AMD EPYC, Intel Xeon).", "rev-vdW-DF2 force constants of an adsorbate by finite differences in our DFT code (100 atoms): 77 s on 16 vCPUs (AMD EPYC)."]}